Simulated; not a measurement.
{"material": "amorphous Si₁O₁.₄₅N₀.₃₆ on SiGe", "family": "amorphous insulators on silicon, germanium and other cubic channels", "design": {"channel": "SiGe", "host": "Si", "guest": "Si", "share": 0.3, "nitrogen": 0.2}, "what": "one periodic stack of amorphous Si₁O₁.₄₅N₀.₃₆ and SiGe(001), with two interfaces", "formula": "Ge44N20O84Si93", "method": "A stack is periodic, with two abrupt interfaces on SiGe(001), and has no native oxide, interlayer, hydrogen or fixed charge. The insulator has just enough extra anions to take the electrons of the faces' cut bonds. The channel is an unstrained, ordered cell of eight atoms, and not a random alloy. The insulator was melted and quenched between the faces by the learned potential PET-MAD, with every mass set to 25 u, under restraints that keep the channel whole, its back bonds free of anions, the anions apart and the film unpolarised. Then r²SCAN relaxed it for up to about eight steps at one k-point, with the channel's inner planes held, and lined up the two sides by the potentials at their atoms. The insulator's edges are medians over 6 cells of the glass alone, which PET-MAD quenched and r²SCAN relaxed. They are from PBE0 with 1/ε∞ of exact exchange, in one snapshot of PET-MAD's zero-point and 300 K vibrations. The channel's edges are HSE06's at r²SCAN's lattice, with the valence edge raised as spin–orbit coupling raises r²SCAN's. The code is our DFT code, but for the channel's lattice and spin–orbit shift and the glass's ε∞, which are VASP's.", "check_against_measurements": {"summary": "This method failed its check, against internal photoemission from one group on 12 channels and photoemission from seven groups on silicon. Between channels, a change in the insulator's conduction edge over the channel's valence edge was 0.68 eV off (root mean square), where 0.5 was allowed and predicting no change gives 0.70. A change of insulator was 0.69 eV off for electrons, against 0.64, and 0.87 for holes, against 0.92. Without silica, both were about twice as far off as predicting no change. Against internal photoemission, the conduction edges of insulators other than silica lay 0.5 eV too low on silicon, on average, and 0.5 eV too high on germanium. Barriers for holes were 0.7 eV too high on average, and Al₂O₃'s and HfO₂'s on silicon 0.9 to 2.3 eV too high. Nine of the alloy channels weren't compared, SiGe among them. The channel's gap, which the barrier for electrons subtracts, is unchecked, as are the density, the permittivity and the bonds.", "properties": {}}, "caveats": ["The potential feels no long-range field, and it sets where the ions near the interface end up, and so the interface's dipole. Melting eight pairs again in r²SCAN moved their mean barriers by up to 0.7 eV, and the standard errors leave that out.", "A stack has a gap if r²SCAN gives it over 0.3 eV at its one k-point. The others are averaged in, and the mean is unsound if they are the majority.", "By our own rule, a cell is partly crystallised if its cations' strongest Bragg peak is over half a perfect crystal's. Glassy ones have 0.15 to 0.4 of it, and some lie between.", "The hybrid's gaps of these glasses can miss those of real films by about 2 eV either way. Silica's is 9.9 eV against a measured 8.9 (Afanas'ev and Stesmans, 2000)."], "this_stack": {"electron_barrier_ev": null, "hole_barrier_ev": null, "r2scan_gap_at_one_k_point_ev": 0.093}, "mean_of_all_stacks": {"electron_barrier_ev": null, "hole_barrier_ev": null, "percent_with_a_gap": 40.0}, "partly_crystallised": false, "strongest_bragg_peak_of_the_cations": 0.189, "mean_atom_of_the_channel_faces": {"bonds_to_insulator_anions": 2.0, "bonds_to_insulator_cations": 0.062, "bonds_along_the_face": 0.0, "share_with_under_four_bonds": 0.125}, "largest_force_left_ev_angstrom": 0.114, "quench_ps": 13.8, "structure_from_learned_potential": {"lattice_angstrom": [[11.106, 0.0, 0.0], [0.0, 11.106, 0.0], [0.0, 0.0, 32.951]], "sites_fractional": [["Si", 0.0158, 0.0419, 0.4217], ["Ge", 0.2455, 0.2386, 0.4172], ["Si", 0.997, 0.4978, 0.4133], ["Ge", 0.196, 0.707, 0.4287], ["Si", 0.5055, 0.9839, 0.426], ["Ge", 0.7718, 0.3139, 0.4176], ["Si", 0.5087, 0.5667, 0.4386], ["Ge", 0.7359, 0.7267, 0.4168], ["Si", 0.1231, 0.372, 0.3758], ["Ge", 0.3915, 0.113, 0.3806], ["Si", 0.11, 0.875, 0.3854], ["Ge", 0.3713, 0.619, 0.3842], ["Si", 0.6144, 0.3963, 0.3755], ["Ge", 0.8705, 0.1393, 0.3802], ["Si", 0.614, 0.8695, 0.3788], ["Ge", 0.8815, 0.6279, 0.3736], ["Si", 1.0, 0.2482, 0.3356], ["Ge", 0.2452, 0.9956, 0.3403], ["Si", 0.0064, 0.7564, 0.3367], ["Ge", 0.2498, 0.4998, 0.3373], ["Si", 0.5062, 0.2498, 0.338], ["Ge", 0.7442, 0.0008, 0.3394], ["Si", 0.4952, 0.7439, 0.3379], ["Ge", 0.7484, 0.5039, 0.3341], ["Si", 0.1223, 0.125, 0.2949], ["Ge", 0.3778, 0.375, 0.2949], ["Si", 0.1223, 0.625, 0.2949], ["Ge", 0.3778, 0.875, 0.2949], ["Si", 0.6223, 0.125, 0.2949], ["Ge", 0.8778, 0.375, 0.2949], ["Si", 0.6223, 0.625, 0.2949], ["Ge", 0.8778, 0.875, 0.2949], ["Si", 0.0027, 0.0, 0.2528], ["Ge", 0.2472, 0.25, 0.2528], ["Si", 0.0027, 0.5, 0.2528], ["Ge", 0.2472, 0.75, 0.2528], ["Si", 0.5027, 0.0, 0.2528], ["Ge", 0.7472, 0.25, 0.2528], ["Si", 0.5027, 0.5, 0.2528], ["Ge", 0.7472, 0.75, 0.2528], ["Si", 0.1223, 0.375, 0.2107], ["Ge", 0.3778, 0.125, 0.2107], ["Si", 0.1223, 0.875, 0.2107], ["Ge", 0.3778, 0.625, 0.2107], ["Si", 0.6223, 0.375, 0.2107], ["Ge", 0.8778, 0.125, 0.2107], ["Si", 0.6223, 0.875, 0.2107], ["Ge", 0.8778, 0.625, 0.2107], ["Si", 0.0027, 0.25, 0.1685], ["Ge", 0.2472, 0.0, 0.1685], ["Si", 0.0027, 0.75, 0.1685], ["Ge", 0.2472, 0.5, 0.1685], ["Si", 0.5027, 0.25, 0.1685], ["Ge", 0.7472, 0.0, 0.1685], ["Si", 0.5027, 0.75, 0.1685], ["Ge", 0.7472, 0.5, 0.1685], ["Si", 0.1223, 0.125, 0.1264], ["Ge", 0.3778, 0.375, 0.1264], ["Si", 0.1223, 0.625, 0.1264], ["Ge", 0.3778, 0.875, 0.1264], ["Si", 0.6223, 0.125, 0.1264], ["Ge", 0.8778, 0.375, 0.1264], ["Si", 0.6223, 0.625, 0.1264], ["Ge", 0.8778, 0.875, 0.1264], ["Si", 0.0046, 0.999, 0.0824], ["Ge", 0.2582, 0.2429, 0.0841], ["Si", 0.0082, 0.4949, 0.084], ["Ge", 0.2529, 0.7488, 0.0852], ["Si", 0.5025, 0.0007, 0.0837], ["Ge", 0.7508, 0.2474, 0.0815], ["Si", 0.5063, 0.4935, 0.085], ["Ge", 0.7454, 0.7555, 0.0829], ["Si", 0.1385, 0.3734, 0.0429], ["Ge", 0.4035, 0.1394, 0.0393], ["Si", 0.1352, 0.8751, 0.0423], ["Ge", 0.3929, 0.6281, 0.0456], ["Si", 0.6143, 0.3659, 0.0396], ["Ge", 0.8894, 0.1299, 0.0373], ["Si", 0.6231, 0.8848, 0.0388], ["Ge", 0.8837, 0.626, 0.0439], ["Si", 0.0492, 0.2306, 0.9994], ["Ge", 0.2575, 0.0165, 0.0005], ["Si", 0.0309, 0.728, 0.0047], ["Ge", 0.2475, 0.5262, 0.0026], ["Si", 0.5519, 0.2556, 0.9773], ["Ge", 0.7387, 0.0266, 0.9935], ["Si", 0.5294, 0.7303, 0.0005], ["Ge", 0.7325, 0.5226, 0.005], ["Si", 0.4531, 0.4545, 0.9312], ["Si", 0.1346, 0.0893, 0.7444], ["O", 0.9744, 0.127, 0.5366], ["O", 0.3078, 0.6213, 0.7094], ["N", 0.9248, 0.4349, 0.8552], ["O", 0.0377, 0.3193, 0.7942], ["N", 0.3954, 0.3894, 0.742], ["Si", 0.3395, 0.8337, 0.9342], ["O", 0.3955, 0.2749, 0.6203], ["O", 0.6122, 0.4678, 0.5216], ["O", 0.8926, 0.3154, 0.7181], ["O", 0.4127, 0.8055, 0.892], ["Si", 0.5959, 0.9493, 0.6363], ["O", 0.1306, 0.1122, 0.9923], ["O", 0.6982, 0.2954, 0.4665], ["Si", 0.2371, 0.6501, 0.8234], ["Si", 0.6815, 0.7301, 0.842], ["N", 0.5359, 0.6869, 0.833], ["O", 0.4342, 0.2046, 0.9538], ["Si", 0.4912, 0.6563, 0.7836], ["Si", 0.281, 0.5126, 0.5673], ["Si", 0.9477, 0.694, 0.5709], ["O", 0.1301, 0.425, 0.8976], ["O", 0.5616, 0.6525, 0.5702], ["O", 0.9732, 0.1585, 0.663], ["Si", 0.1036, 0.1067, 0.653], ["Si", 0.8879, 0.043, 0.5092], ["O", 0.1836, 0.2081, 0.6328], ["O", 0.9895, 0.2408, 0.8851], ["O", 0.5187, 0.5873, 0.9096], ["O", 0.9962, 0.3385, 0.5721], ["Si", 0.8398, 0.5923, 0.641], ["Si", 0.499, 0.867, 0.7229], ["Si", 0.5711, 0.3578, 0.4921], ["N", 0.8309, 0.272, 0.8006], ["O", 0.8965, 0.4099, 0.4346], ["O", 0.2065, 0.511, 0.523], ["O", 0.7978, 0.2773, 0.6394], ["Si", 0.5569, 0.0822, 0.8629], ["O", 0.3529, 0.8576, 0.7213], ["Si", 0.6892, 0.2904, 0.817], ["O", 0.133, 0.025, 0.6958], ["O", 0.8333, 0.6802, 0.54], ["O", 0.3484, 0.4993, 0.9609], ["O", 0.7572, 0.1042, 0.5096], ["Si", 0.0497, 0.5133, 0.8689], ["O", 0.6033, 0.3017, 0.7772], ["Si", 0.3483, 0.4309, 0.852], ["N", 0.5279, 0.2263, 0.5096], ["O", 0.6545, 0.8318, 0.5287], ["N", 0.2704, 0.3762, 0.6826], ["O", 0.9672, 0.1161, 0.8292], ["O", 0.9433, 0.8911, 0.6715], ["O", 0.2146, 0.7656, 0.9245], ["Si", 0.0882, 0.8912, 0.6641], ["Si", 0.3929, 0.786, 0.4846], ["O", 0.0837, 0.5899, 0.4392], ["O", 0.7782, 0.0253, 0.7937], ["N", 0.3971, 0.3656, 0.8949], ["Si", 0.4427, 0.6736, 0.8733], ["Si", 0.359, 0.2173, 0.9101], ["O", 0.4122, 0.8931, 0.4509], ["O", 0.169, 0.4711, 0.7498], ["N", 0.6873, 0.7696, 0.8944], ["Si", 0.8931, 0.9934, 0.8243], ["O", 0.5676, 0.3875, 0.9526], ["O", 0.5626, 0.5394, 0.7667], ["N", 0.1729, 0.7764, 0.6695], ["O", 0.6221, 0.0069, 0.8987], ["O", 0.5479, 0.8825, 0.6768], ["O", 0.1906, 0.7884, 0.8273], ["O", 0.4186, 0.4661, 0.5676], ["O", 0.5382, 0.8781, 0.5978], ["O", 0.7537, 0.5387, 0.909], ["O", 0.4944, 0.4316, 0.4565], ["Si", 0.0996, 0.2857, 0.9137], ["Si", 0.914, 0.2881, 0.6696], ["Si", 0.5041, 0.4087, 0.7757], ["O", 0.5478, 0.9953, 0.8236], ["Si", 0.7864, 0.7941, 0.5134], ["O", 0.2472, 0.3628, 0.8242], ["O", 0.7886, 0.7663, 0.4652], ["N", 0.2157, 0.1982, 0.9136], ["N", 0.1248, 0.6192, 0.9816], ["Si", 0.0396, 0.4372, 0.6063], ["O", 0.6427, 0.439, 0.5985], ["O", 0.7033, 0.8239, 0.806], ["O", 0.431, 0.7738, 0.9672], ["N", 0.3214, 0.5866, 0.8625], ["O", 0.0043, 0.3909, 0.6517], ["O", 0.0602, 0.7011, 0.5396], ["O", 0.9313, 0.816, 0.5972], ["Si", 0.3286, 0.2671, 0.7182], ["Si", 0.6923, 0.3778, 0.6399], ["N", 0.9502, 0.5687, 0.6041], ["N", 0.6452, 0.648, 0.9761], ["O", 0.7422, 0.9482, 0.6312], ["O", 0.0262, 0.3014, 0.9577], ["O", 0.9917, 0.7776, 0.9588], ["O", 0.5838, 0.3161, 0.6636], ["O", 0.4194, 0.1762, 0.6936], ["Si", 0.9458, 0.2687, 0.8391], ["O", 0.6461, 0.5912, 0.4241], ["Si", 0.0946, 0.6934, 0.9361], ["O", 0.5811, 0.9656, 0.7482], ["O", 0.0342, 0.6352, 0.8962], ["O", 0.8361, 0.9466, 0.8682], ["Si", 0.1457, 0.4239, 0.795], ["O", 0.4279, 0.128, 0.8777], ["O", 0.4284, 0.8226, 0.53], ["O", 0.9915, 0.1276, 0.7492], ["O", 0.5326, 0.7481, 0.7489], ["O", 0.6605, 0.1589, 0.9739], ["O", 0.4615, 0.425, 0.8221], ["N", 0.2446, 0.7372, 0.4826], ["O", 0.1058, 0.9867, 0.6255], ["O", 0.2788, 0.6621, 0.5663], ["N", 0.7786, 0.7183, 0.6503], ["O", 0.6875, 0.411, 0.8451], ["Si", 0.2435, 0.7567, 0.7129], ["Si", 0.1165, 0.856, 0.7903], ["Si", 0.4886, 0.2098, 0.652], ["Si", 0.9286, 0.2534, 0.7614], ["O", 0.6454, 0.1899, 0.8491], ["Si", 0.6645, 0.6443, 0.9245], ["O", 0.1452, 0.7666, 0.7517], ["O", 0.1693, 0.9847, 0.7763], ["O", 0.9475, 0.0293, 0.4641], ["O", 0.7802, 0.6255, 0.8363], ["Si", 0.5451, 0.7938, 0.5586], ["Si", 0.7909, 0.4996, 0.8614], ["O", 0.3428, 0.6457, 0.7874], ["Si", 0.6369, 0.1506, 0.4862], ["Si", 0.2871, 0.4818, 0.7197], ["O", 0.1337, 0.1249, 0.4266], ["O", 0.4773, 0.6716, 0.4711], ["Si", 0.7373, 0.9187, 0.9037], ["O", 0.5515, 0.0894, 0.6344], ["O", 0.3087, 0.9655, 0.9512], ["N", 0.1983, 0.4386, 0.6033], ["Si", 0.8462, 0.8457, 0.638], ["N", 0.115, 0.5529, 0.8223], ["O", 0.9791, 0.8853, 0.8057], ["O", 0.7683, 0.4846, 0.6624], ["Si", 0.1925, 0.6606, 0.5252], ["Si", 0.6506, 0.9544, 0.7914], ["N", 0.2235, 0.2028, 0.7439], ["Si", 0.2657, 0.3311, 0.6349], ["O", 0.8769, 0.9048, 0.5228], ["Si", 0.0722, 0.2356, 0.5454], ["Si", 0.5589, 0.5079, 0.5655], ["N", 0.6116, 0.0637, 0.4462], ["O", 0.7829, 0.9408, 0.9499]]}, "structure_after_r2scan": {"lattice_angstrom": [[11.106, 0.0, 0.0], [0.0, 11.106, 0.0], [0.0, 0.0, 32.951]], "sites_fractional": [["Si", 0.0113, 0.0401, 0.4248], ["Ge", 0.2313, 0.2214, 0.4081], ["Si", 0.9958, 0.4983, 0.4157], ["Ge", 0.1938, 0.707, 0.4315], ["Si", 0.5109, 0.9748, 0.4286], ["Ge", 0.7759, 0.3132, 0.4206], ["Si", 0.5068, 0.5665, 0.4405], ["Ge", 0.7362, 0.7247, 0.4191], ["Si", 0.1184, 0.3748, 0.3755], ["Ge", 0.3967, 0.1081, 0.3827], ["Si", 0.1078, 0.874, 0.3869], ["Ge", 0.3698, 0.6208, 0.3857], ["Si", 0.626, 0.3837, 0.3744], ["Ge", 0.8686, 0.1376, 0.3816], ["Si", 0.6165, 0.8655, 0.3804], ["Ge", 0.881, 0.6278, 0.3752], ["Si", 0.9971, 0.2463, 0.336], ["Ge", 0.242, 0.9953, 0.3411], ["Si", 0.0049, 0.7556, 0.3371], ["Ge", 0.2507, 0.5004, 0.3377], ["Si", 0.5028, 0.248, 0.3383], ["Ge", 0.7432, 0.9989, 0.3398], ["Si", 0.4956, 0.7437, 0.3388], ["Ge", 0.7491, 0.5049, 0.3345], ["Si", 0.1223, 0.125, 0.2949], ["Ge", 0.3778, 0.375, 0.2949], ["Si", 0.1223, 0.625, 0.2949], ["Ge", 0.3778, 0.875, 0.2949], ["Si", 0.6223, 0.125, 0.2949], ["Ge", 0.8778, 0.375, 0.2949], ["Si", 0.6223, 0.625, 0.2949], ["Ge", 0.8778, 0.875, 0.2949], ["Si", 0.0027, 0.0, 0.2528], ["Ge", 0.2472, 0.25, 0.2528], ["Si", 0.0027, 0.5, 0.2528], ["Ge", 0.2472, 0.75, 0.2528], ["Si", 0.5027, 0.0, 0.2528], ["Ge", 0.7472, 0.25, 0.2528], ["Si", 0.5027, 0.5, 0.2528], ["Ge", 0.7472, 0.75, 0.2528], ["Si", 0.1223, 0.375, 0.2107], ["Ge", 0.3778, 0.125, 0.2107], ["Si", 0.1223, 0.875, 0.2107], ["Ge", 0.3778, 0.625, 0.2107], ["Si", 0.6223, 0.375, 0.2107], ["Ge", 0.8778, 0.125, 0.2107], ["Si", 0.6223, 0.875, 0.2107], ["Ge", 0.8778, 0.625, 0.2107], ["Si", 0.0027, 0.25, 0.1685], ["Ge", 0.2472, 0.0, 0.1685], ["Si", 0.0027, 0.75, 0.1685], ["Ge", 0.2472, 0.5, 0.1685], ["Si", 0.5027, 0.25, 0.1685], ["Ge", 0.7472, 0.0, 0.1685], ["Si", 0.5027, 0.75, 0.1685], ["Ge", 0.7472, 0.5, 0.1685], ["Si", 0.1223, 0.125, 0.1264], ["Ge", 0.3778, 0.375, 0.1264], ["Si", 0.1223, 0.625, 0.1264], ["Ge", 0.3778, 0.875, 0.1264], ["Si", 0.6223, 0.125, 0.1264], ["Ge", 0.8778, 0.375, 0.1264], ["Si", 0.6223, 0.625, 0.1264], ["Ge", 0.8778, 0.875, 0.1264], ["Si", 0.0055, 0.9993, 0.0827], ["Ge", 0.2549, 0.2458, 0.0826], ["Si", 0.0069, 0.4941, 0.0836], ["Ge", 0.2525, 0.7486, 0.0856], ["Si", 0.4979, 0.0055, 0.0826], ["Ge", 0.752, 0.2472, 0.0833], ["Si", 0.5052, 0.4958, 0.0858], ["Ge", 0.7415, 0.7553, 0.0832], ["Si", 0.1301, 0.3687, 0.0401], ["Ge", 0.3975, 0.1426, 0.0351], ["Si", 0.1392, 0.8783, 0.0425], ["Ge", 0.3867, 0.6235, 0.0456], ["Si", 0.6172, 0.3671, 0.0427], ["Ge", 0.8854, 0.1268, 0.0385], ["Si", 0.6174, 0.883, 0.0397], ["Ge", 0.8874, 0.6312, 0.0438], ["Si", 0.0374, 0.2223, 0.9973], ["Ge", 0.2502, 0.0194, 0.9966], ["Si", 0.0332, 0.7349, 0.0056], ["Ge", 0.2408, 0.5217, 0.0028], ["Si", 0.5462, 0.2453, 0.9832], ["Ge", 0.7365, 0.0195, 0.9962], ["Si", 0.5193, 0.7314, 0.0018], ["Ge", 0.7184, 0.5365, 0.0129], ["Si", 0.4458, 0.4501, 0.9339], ["Si", 0.1332, 0.0804, 0.7456], ["O", 0.9718, 0.1248, 0.5395], ["O", 0.3023, 0.6118, 0.7112], ["N", 0.9219, 0.4152, 0.8631], ["O", 0.0367, 0.3104, 0.7956], ["N", 0.3941, 0.3799, 0.7429], ["Si", 0.3324, 0.8275, 0.9333], ["O", 0.3919, 0.2702, 0.6217], ["O", 0.6078, 0.4654, 0.5222], ["O", 0.8912, 0.3061, 0.7187], ["O", 0.4099, 0.7978, 0.8924], ["Si", 0.5925, 0.9427, 0.6384], ["O", 0.1079, 0.0949, 0.9946], ["O", 0.6983, 0.2926, 0.4683], ["Si", 0.2325, 0.6382, 0.8254], ["Si", 0.68, 0.7167, 0.8437], ["N", 0.5342, 0.6743, 0.8345], ["O", 0.466, 0.1778, 0.949], ["Si", 0.4868, 0.6453, 0.7849], ["Si", 0.2771, 0.5095, 0.5689], ["Si", 0.9442, 0.6916, 0.5737], ["O", 0.1344, 0.4293, 0.9056], ["O", 0.5592, 0.648, 0.5718], ["O", 0.9709, 0.1519, 0.6634], ["Si", 0.1005, 0.1002, 0.6525], ["Si", 0.884, 0.041, 0.5125], ["O", 0.1799, 0.2017, 0.6324], ["O", 0.0565, 0.2374, 0.8748], ["O", 0.5145, 0.581, 0.9123], ["O", 0.9912, 0.3371, 0.5731], ["Si", 0.8371, 0.5871, 0.6439], ["Si", 0.4919, 0.8574, 0.7242], ["Si", 0.5682, 0.3554, 0.4925], ["N", 0.8325, 0.2666, 0.8022], ["O", 0.8963, 0.4114, 0.4379], ["O", 0.2021, 0.5111, 0.5246], ["O", 0.7939, 0.2703, 0.6398], ["Si", 0.5488, 0.0709, 0.8627], ["O", 0.3456, 0.8483, 0.724], ["Si", 0.6895, 0.2793, 0.8182], ["O", 0.1327, 0.0217, 0.6962], ["O", 0.8309, 0.6778, 0.5423], ["O", 0.338, 0.5043, 0.9602], ["O", 0.7544, 0.1044, 0.5132], ["Si", 0.0475, 0.5012, 0.8735], ["O", 0.6046, 0.2936, 0.7782], ["Si", 0.3517, 0.4219, 0.8534], ["N", 0.5247, 0.2244, 0.5098], ["O", 0.6509, 0.8244, 0.5284], ["N", 0.2634, 0.3659, 0.6845], ["O", 0.9478, 0.1062, 0.8365], ["O", 0.943, 0.8896, 0.6749], ["O", 0.2118, 0.752, 0.9243], ["Si", 0.0867, 0.8866, 0.6658], ["Si", 0.3905, 0.7835, 0.4868], ["O", 0.0841, 0.5882, 0.4416], ["O", 0.7715, 0.0132, 0.7949], ["N", 0.4021, 0.3577, 0.8968], ["Si", 0.44, 0.6652, 0.8743], ["Si", 0.37, 0.2086, 0.9126], ["O", 0.4121, 0.8897, 0.4531], ["O", 0.1694, 0.4623, 0.7531], ["N", 0.6811, 0.7595, 0.8966], ["Si", 0.8832, 0.9817, 0.8266], ["O", 0.5483, 0.385, 0.9616], ["O", 0.5605, 0.5303, 0.7679], ["N", 0.1683, 0.7693, 0.6713], ["O", 0.6115, 0.9988, 0.9001], ["O", 0.5382, 0.8754, 0.678], ["O", 0.1846, 0.7766, 0.8287], ["O", 0.4144, 0.4627, 0.5685], ["O", 0.5408, 0.872, 0.599], ["O", 0.7466, 0.5264, 0.9135], ["O", 0.4936, 0.4286, 0.4563], ["Si", 0.1155, 0.2841, 0.9163], ["Si", 0.9102, 0.2807, 0.6698], ["Si", 0.5041, 0.3988, 0.7763], ["O", 0.5429, 0.9774, 0.8252], ["Si", 0.7856, 0.7909, 0.5151], ["O", 0.2473, 0.3532, 0.8273], ["O", 0.7951, 0.7638, 0.4668], ["N", 0.2338, 0.2084, 0.9316], ["N", 0.1191, 0.6198, 0.9839], ["Si", 0.0355, 0.4338, 0.6075], ["O", 0.6373, 0.4329, 0.5992], ["O", 0.7021, 0.8097, 0.8074], ["O", 0.4226, 0.7768, 0.9686], ["N", 0.3203, 0.5764, 0.8643], ["O", 0.0, 0.385, 0.6527], ["O", 0.0578, 0.7022, 0.5427], ["O", 0.9246, 0.811, 0.6009], ["Si", 0.3257, 0.2575, 0.7196], ["Si", 0.6883, 0.3711, 0.6403], ["N", 0.9467, 0.5655, 0.6063], ["N", 0.6366, 0.6463, 0.9787], ["O", 0.7387, 0.9405, 0.636], ["O", 0.0104, 0.2803, 0.9533], ["O", 0.9926, 0.7811, 0.9597], ["O", 0.5809, 0.309, 0.6647], ["O", 0.4153, 0.1679, 0.6942], ["Si", 0.9528, 0.2593, 0.8405], ["O", 0.6454, 0.5911, 0.4272], ["Si", 0.0885, 0.6879, 0.937], ["O", 0.5759, 0.9541, 0.7495], ["O", 0.0223, 0.6262, 0.899], ["O", 0.8257, 0.9324, 0.8699], ["Si", 0.1458, 0.4126, 0.7978], ["O", 0.4173, 0.1199, 0.8757], ["O", 0.4254, 0.8197, 0.5322], ["O", 0.9905, 0.1195, 0.7521], ["O", 0.5256, 0.7388, 0.7504], ["O", 0.6684, 0.1626, 0.9836], ["O", 0.4624, 0.4134, 0.823], ["N", 0.2419, 0.7374, 0.4851], ["O", 0.1042, 0.9783, 0.6263], ["O", 0.2756, 0.6591, 0.5689], ["N", 0.7817, 0.7118, 0.6578], ["O", 0.6862, 0.3951, 0.8489], ["Si", 0.2377, 0.7468, 0.7147], ["Si", 0.1106, 0.8453, 0.7916], ["Si", 0.4852, 0.2032, 0.6529], ["Si", 0.9262, 0.2464, 0.7624], ["O", 0.6404, 0.1755, 0.8485], ["Si", 0.6587, 0.6358, 0.9268], ["O", 0.1385, 0.7545, 0.7534], ["O", 0.164, 0.9732, 0.777], ["O", 0.9414, 0.026, 0.4667], ["O", 0.779, 0.6106, 0.8407], ["Si", 0.544, 0.789, 0.5596], ["Si", 0.7873, 0.4843, 0.866], ["O", 0.3383, 0.6333, 0.7894], ["Si", 0.6354, 0.1469, 0.4882], ["Si", 0.2839, 0.4722, 0.7215], ["O", 0.1296, 0.1239, 0.4329], ["O", 0.4733, 0.6676, 0.474], ["Si", 0.7263, 0.91, 0.9052], ["O", 0.5482, 0.0827, 0.6357], ["O", 0.295, 0.96, 0.948], ["N", 0.1947, 0.4337, 0.6046], ["Si", 0.844, 0.8395, 0.6428], ["N", 0.1109, 0.5387, 0.8264], ["O", 0.9746, 0.8778, 0.8082], ["O", 0.7637, 0.477, 0.6633], ["Si", 0.1892, 0.6606, 0.5279], ["Si", 0.6457, 0.9394, 0.7924], ["N", 0.2244, 0.193, 0.7473], ["Si", 0.2611, 0.3246, 0.636], ["O", 0.8725, 0.9032, 0.5263], ["Si", 0.0515, 0.2506, 0.5373], ["Si", 0.555, 0.5036, 0.5663], ["N", 0.616, 0.0533, 0.4498], ["O", 0.7726, 0.9355, 0.9515]]}, "definitions": "The barrier for holes is the channel's valence edge less the insulator's, and that for electrons is the insulator's conduction edge less the channel's. By our own rule, the glass's valence edge passes over one filled level for every 20 anions, which in oxides usually puts it 0.2 to 0.7 eV under the highest, and with nitrogen can put it further. Its conduction edge passes over up to as many empty levels that are spread over fewer than ten atoms.", "notes_on_the_results": {"why_null": "Most of this design's stacks have no gap, so charge can cross their interfaces and pin the line-up. The mean barriers are left null, as are those of each stack with no gap."}, "run_times": ["r²SCAN and HSE06 on the channel's crystal in our DFT code (8 atoms): 40 s on 16 vCPUs (AMD EPYC).", "melt, quench and vibrations of the glass with PET-MAD, 6 runs (121 atoms): 1,526 to 1,768 s each on 4 vCPUs (Intel Xeon).", "r²SCAN relaxation of the glass in our DFT code, 6 runs (121 atoms): 119 to 493 s each on 16 vCPUs (AMD EPYC, Intel Xeon).", "levels of the glass in our DFT code, once with HSE06 and twice with dielectric-dependent PBE0, 6 runs (121 atoms): 172 to 542 s each on 16 vCPUs (AMD EPYC, Intel Xeon).", "melt and quench of the insulator on the channel with PET-MAD, 10 runs (241 atoms): 733 to 1,378 s each on 16 vCPUs (AMD EPYC, Intel Xeon).", "r²SCAN relaxation of the stack in our DFT code, 10 runs (241 atoms): 123 to 526 s each on 16 vCPUs (AMD EPYC, Intel Xeon)."]}